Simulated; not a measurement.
{"formula": "V2AlC", "space_group": "P6_3/mmc", "property": "the elastic constants, and the bulk, shear and Young's moduli", "method": {"name": "small strains, starting from the crystal as relaxed in BEEF-vdW", "program": "VASP 6.6.1", "run_in": "BEEF-vdW", "as_run": ["VASP strained the relaxed crystal, in BEEF-vdW."], "in_general": "The cell is strained slightly along each independent direction, its atoms are relaxed, and the elastic constants are read from the stresses, in the ground state's own method and magnetic order. The moduli are Hill's means for a dense polycrystal at 0 K. They say how a perfect crystal gives at first, and nothing of when it yields or breaks. Our DFT code, VASP or ABINIT gives the forces and stresses, and our own scripts fit the constants to them. Outside our DFT code they also relax the atoms, and they correct VASP's stress for its cutoff."}, "notes": ["VASP strained the relaxed crystal, in BEEF-vdW."], "structure": {"cell": {"a": 2.902, "c": 13.144}, "sites": [["V", "4f", "1/3", "2/3", 0.5856], ["Al", "2c", "1/3", "2/3", 0.25], ["C", "2a", 0, 0, 0]], "relaxed_in": "BEEF-vdW", "starting_structure": "a calculated one from the Materials Project"}, "values": {"bulk_modulus_in_GPa": 174, "shear_modulus_in_GPa": 132, "Young's_modulus_in_GPa": 316}, "notes_on_the_results": {"notes": ["Elastic constants in GPa (atoms relaxed under strains of about 2%, x along a and y in the plane of a and b): C₁₁ = 335, C₁₂ = 75.3, C₁₃ = 106, C₃₃ = 326, C₄₄ = 150.", "A polycrystal, by Hill's mean: bulk modulus 174 GPa, shear modulus 132 GPa, Young's modulus 316 GPa, Poisson's ratio 0.20."]}, "run_times": {"this_calculation": ["The learned potential PET-OMat, finite-difference Hessian to precondition DFT's relaxation, 4 runs (8 atoms): 8 to 9 s each on 4 vCPUs (AMD EPYC), summing to 35 s.", "VASP, BEEF-vdW relaxation in a fixed cell for the elastic constants, 4 runs (8 atoms, 3,174 k-points): from 5.1 min (2 steps) to 52 min (3 steps) on 16 vCPUs, summing to 90 min.", "Together these used 24 vCPU-hours."]}}